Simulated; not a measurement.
{"formula": "Y4NiGa3", "space_group": "Pmm2", "property": "magnetic ground state among collinear orders", "method": {"name": "r²SCAN", "program": "dft", "known_error": "On metals of V to Ni other than oxides and halides in our tests, it told rightly whether a magnet has a net moment or is an antiferromagnet in 82 of 96, made strong magnets' net moments 14% too large on average, and gave moments to 13 of 22 that have no magnetic order. Its competing phases and elements may have used any of our builds. Put on one zero, their energies agreed within 0.13 meV per atom in nine of ten, but about one magnetic run in fifty ended in another state."}, "notes": ["The moments are spins alone, and a site's is that within a sphere whose radius is about 0.4 of its atom's shortest bond.", "A label such as Y1 counts that element's sites, in the structure's order.", "The polarisation is averaged over about 0.1 eV.", "Moments that are too large can reverse the polarisation's sign, as they do in iron.", "In our tests r²SCAN made most magnetic metals' net moments too large, a few by over half. A weak moment can be several times too large, and even a large one may not be real."], "caution": "Some of these results are doubtful; see the notes after them.", "structure": {"cell": {"a": 4.149, "b": 4.168, "c": 10.628}, "sites": [["Y", "1a", 0, 0, 0], ["Y", "1b", 0, 0.5, 0.2982], ["Y", "1c", 0.5, 0, 0.5245], ["Y", "1d", 0.5, 0.5, 0.7929], ["Ni", "1a", 0, 0, 0.7178], ["Ga", "1b", 0, 0.5, 0.588], ["Ga", "1c", 0.5, 0, 0.2283], ["Ga", "1d", 0.5, 0.5, 0.0796]], "relaxed_in": "r²SCAN", "starting_structure": "a calculated one from the Alexandria database"}, "values": {"magnetic_order": "ferromagnetic", "kind_of_order_is_decided_in_this_method": true, "net_moment_μB_per_formula_unit": 0.36, "magnetisation_T": 0.023, "site_moments_μB": {"Y1": 0.06, "Ni": 0.11}, "spin_polarisation_at_fermi_level_percent": 1, "list_of_orders": [{"order": "parallel spins", "energy_meV_per_magnetic_atom": 0}, {"order": "no moments", "energy_meV_per_magnetic_atom": 4.3}]}, "ground_state": {"method": "r²SCAN", "program": "dft", "energy_above_hull_meV_per_atom": 47}, "notes_on_the_results": {"notes": ["By their coarse meshes of k-points, the list's energies can be several meV off.", "DFT often gives a metal weak moments that the real one lacks, so this one's may not be real.", "This is the lowest state found from nine collinear starts. The list's distances and energies, per magnetic atom, are from rougher runs with fewer k-points, on the structure relaxed from parallel spins. With the two compared states relaxed and with the full k-points, the best other state lies 6.4 meV per magnetic atom higher. The atoms that count as magnetic here are 1/4 of the Y and all of the Ni."]}}